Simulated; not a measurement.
{"formula": "Sr2B2O5", "space_group": "P2_1/c", "property": "lattice thermal conductivity", "of": {"temperature_K": 300}, "method": {"name": "the phonons' Boltzmann equation with three-phonon, four-phonon and isotope scattering, and wave-like tunnelling between branches, on forces from r²SCAN", "program": "The DFT code, phono3py 4.13 and FourPhonon 1.3, with our own scripts for the force constants", "known_error": "In our test of r²SCAN near 300 K on 44 crystals that are bonded in three dimensions, it lay typically 13% above single crystals' measured values and 50% above polycrystals', and one in ten was off by a factor of 2."}, "notes": ["The conductivity is a mean over directions, for the perfect lattice as it is at 0 K, whether or not that survives to this temperature.", "The force constants were fitted to the forces in 70 randomly displaced supercells, with Born charges found by perturbation theory with r²SCAN.", "The strongest bonds set the cubic forces' share, which says little of a loosely held atom.", "The carriers' medians are weighted by the heat that each mode carries, and that of the free path needn't be the product of the other two. These medians follow whichever modes still carry the heat, so more scattering can raise them.", "Branches are counted from the lowest at each wavevector.", "The phonons' mesh has 135 wavevectors, and a listed mode's share of the heat is that of all its equivalent wavevectors together. The modes nearest Γ also stand for the longer waves that the mesh misses, so their shares, and those of the lowest frequencies, depend on the mesh. The four-phonon rates are sampled at random, so the lifetime and share of a mode that is scattered mostly that way can be far off.", "Tunnelling between branches is in the conductivity, and is left out of the shares of the heat and of the medians.", "The grains' walls are taken to scatter every phonon. The values by axis within one grain have the bulk crystal's tunnelling.", "An element's sites are numbered in the order in which the structure lists them.", "Wavevectors q are in the reciprocal axes of the conventional cell.", "The remaining notes are on the crystal's structure and ground state.", "The gap in r²SCAN is typically 20 to 30% too narrow, by our tests."], "caution": "The crystal's structure or ground state is in some doubt; see the notes after the results.", "values": {"conductivity_W_per_m_K": 2.3, "conductivity_by_axis_W_per_m_K": {"a": 2.6, "b": 2.3, "c": 1.9}, "principal_conductivities_W_per_m_K": [1.8, 2.3, 2.7], "isotopically_pure_conductivity_W_per_m_K": 2.3, "conductivity_in_100_nm_grains_W_per_m_K": 1.7, "conductivity_by_axis_within_one_100_nm_grain_W_per_m_K": {"a": 1.9, "b": 1.8, "c": 1.5}, "frequency_below_which_heat_is_carried_in_100_nm_grains_cm-1": {"50%": 54, "90%": 136}, "percent_of_heat_by_the_lowest_three_branches_in_100_nm_grains": 63, "lattice_thermal_diffusivity_mm2_per_s": 1.1, "isochoric_heat_capacity_MJ_per_m3_K": 2.02, "heat_carriers": {"median_free_path_nm": 27, "median_speed_km_per_s": 2.8, "median_lifetime_ps": 8.1, "percent_of_heat_capacity_that_carries_half_the_heat": 0.56}, "frequency_below_which_heat_is_carried_cm-1": {"50%": 45, "90%": 114}, "percent_of_heat_by_frequency_cm-1": {"0 to 40": 35, "40 to 60": 33, "60 to 80": 13, "80 to 100": 6, "100 to 120": 4, "120 to 140": 2, "140 to 160": 2, "160 to 180": 1, "over 180": 4}, "percent_of_heat_by_branch": {"1": 30, "2": 27, "3": 14, "4": 3, "5": 6, "6": 1, "7 to 108": 18}, "modes_that_carry_the_most_heat": [{"branch": 3, "at": "q = (1/5, 0, 0)", "equivalent_wavevectors": 2, "frequency_cm-1": 45, "speed_km_per_s": 5.1, "lifetime_ps": 20, "percent_of_heat": 6.6}, {"branch": 2, "at": "q = (1/5, 1/9, 0)", "equivalent_wavevectors": 4, "frequency_cm-1": 32, "speed_km_per_s": 2.8, "lifetime_ps": 33, "percent_of_heat": 5.2}, {"branch": 1, "at": "q = (1/5, 0, 0)", "equivalent_wavevectors": 2, "frequency_cm-1": 25, "speed_km_per_s": 3.5, "lifetime_ps": 27, "percent_of_heat": 4.3}, {"branch": 2, "at": "q = (0, 0, 1/3)", "equivalent_wavevectors": 2, "frequency_cm-1": 24, "speed_km_per_s": 3.0, "lifetime_ps": 29, "percent_of_heat": 3.8}, {"branch": 1, "at": "q = (0, 1/9, 1/3)", "equivalent_wavevectors": 4, "frequency_cm-1": 31, "speed_km_per_s": 2.8, "lifetime_ps": 19, "percent_of_heat": 3.4}, {"branch": 1, "at": "q = (1/5, 1/9, 0)", "equivalent_wavevectors": 4, "frequency_cm-1": 30, "speed_km_per_s": 3.0, "lifetime_ps": 15, "percent_of_heat": 2.8}, {"branch": 3, "at": "q = (0, 1/9, 0)", "equivalent_wavevectors": 2, "frequency_cm-1": 45, "speed_km_per_s": 6.0, "lifetime_ps": 8.2, "percent_of_heat": 2.7}, {"branch": 2, "at": "q = (0, 1/9, 0)", "equivalent_wavevectors": 2, "frequency_cm-1": 23, "speed_km_per_s": 3.3, "lifetime_ps": 25, "percent_of_heat": 2.5}], "heat_capacity_weighted_anharmonic_linewidth_percent_of_frequency": 3.0, "cubic_forces_at_classical_thermal_displacements_percent_of_harmonic": 14, "four_phonon_percent_of_heat_carrying_phonons_scattering": 15, "tunnelling_percent_of_conductivity": 17}, "structure": {"cell": {"a": 7.768, "b": 5.337, "c": 11.877, "beta": 92.86}, "sites": [["Sr", "4e", 0.1186, 0.0459, 0.368], ["Sr", "4e", 0.376, 0.5883, 0.1604], ["B", "4e", 0.1602, 0.0451, 0.0837], ["B", "4e", 0.34, 0.5695, 0.4046], ["O", "4e", 0.0989, 0.5963, 0.6682], ["O", "4e", 0.1461, 0.2029, 0.5718], ["O", "4e", 0.2521, 0.6044, 0.5055], ["O", "4e", 0.3568, 0.1542, 0.8534], ["O", "4e", 0.3932, 0.7133, 0.8577]], "relaxed_in": "r²SCAN", "starting_structure": "a measured one from the Crystallography Open Database"}, "ground_state": {"method": "r²SCAN", "program": "dft", "energy_above_hull_meV_per_atom": 3, "magnetic_order": "none"}, "notes_on_the_results": {"notes": ["The direction of the lowest principal value lies 22° from the normal to a and b.", "The conductivity would be 16% higher without four-phonon scattering, and unchanged in the relaxation-time approximation.", "Our own correction for the longest sound waves, which phono3py's mesh samples poorly, gives 17% of the conductivity.", "Tunnelling isn't calculated again for the mean values without four-phonon scattering, with one isotope of each element and in grains, but is held at 0.38 W/(m K).", "By the fitted force constants, the lowest optical mode at Γ is 62 cm⁻¹, moving the atoms mostly along b, with 72% of its kinetic energy on Sr (40% on Sr1 and 32% on Sr2) and 25% on O; and the lowest mode of the waves that double the cell, at q = (0, 0, 1/2), is 33 cm⁻¹, with 67% of its kinetic energy on Sr (36% on Sr1 and 31% on Sr2) and 27% on O. Under 40 cm⁻¹ the fit can be off by tens of cm⁻¹, and can hide a weak instability.", "A separate calculation of its harmonic spectrum, by frozen waves, found no imaginary mode at its own wavevectors.", "The remaining notes are on the crystal's structure and ground state.", "Learned potentials relaxed some other structures of this formula and put them higher, and DFT didn't calculate them, so one may still be lower."]}, "run_times": {"this_property": ["Drawing of randomly displaced supercells: 3 s on 4 vCPUs (AMD EPYC).", "r²SCAN single point, 74 runs: from 9 s (108 atoms, 2 k-points) to 79 s (180 atoms, 6 k-points) on 16 vCPUs (AMD EPYC), summing to 26 min.", "r²SCAN DFPT permittivity and Born charges with their ground state (36 atoms, 24 k-points, further k-points of its own for the field's response): 32 s on 16 vCPUs (AMD EPYC).", "phono3py and FourPhonon, phonon Boltzmann transport with three-phonon scattering and randomly sampled four-phonon processes, after a fit of force constants to given forces (36 atoms, 135 three-phonon q-points): 10 min on 16 vCPUs (Intel Xeon).", "Together these used 9.9 vCPU-hours."]}}